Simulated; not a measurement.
{"material": "amorphous Al₂Hf₂O₇ on SiGe", "family": "amorphous insulators on silicon, germanium and other cubic channels", "design": {"channel": "SiGe", "host": "Al", "guest": "Hf", "share": 0.5, "nitrogen": 0}, "what": "one cell of amorphous Al₂Hf₂O₇", "formula": "Al20Hf20O70", "method": "Quenched from the melt with the learned potential PET-MAD, which also gave the vibrations, and relaxed with its cell in r²SCAN (our DFT code). The gap with vibrations is from one snapshot, so its difference from the gap at rest is noisy. A gap is at Γ. It passes over one filled level for every 20 anions, and up to as many empty ones that are spread over fewer than ten atoms. The optical permittivity is from r²SCAN in VASP.", "check_against_measurements": {"summary": "This method failed its check, against internal photoemission from one group on 12 channels and photoemission from seven groups on silicon. Between channels, a change in the insulator's conduction edge over the channel's valence edge was 0.68 eV off (root mean square), where 0.5 was allowed and predicting no change gives 0.70. A change of insulator was 0.69 eV off for electrons, against 0.64, and 0.87 for holes, against 0.92. Without silica, both were about twice as far off as predicting no change. Against internal photoemission, the conduction edges of insulators other than silica lay 0.5 eV too low on silicon, on average, and 0.5 eV too high on germanium. Barriers for holes were 0.7 eV too high on average, and Al₂O₃'s and HfO₂'s on silicon 0.9 to 2.3 eV too high. Nine of the alloy channels weren't compared, SiGe among them. The channel's gap, which the barrier for electrons subtracts, is unchecked, as are the density, the permittivity and the bonds.", "properties": {}}, "caveats": ["By our own rule, a cell is partly crystallised if its cations' strongest Bragg peak is over half a perfect crystal's. Glassy ones have 0.15 to 0.4 of it, and some lie between.", "The hybrid's gaps of these glasses can miss those of real films by about 2 eV either way. Silica's is 9.9 eV against a measured 8.9 (Afanas'ev and Stesmans, 2000)."], "quench_ps": 14.1, "partly_crystallised": false, "density_g_cm3": 6.654, "optical_permittivity_zz": 3.589, "gap_ev": {"r2scan": 4.716, "hse06": 5.81, "dielectric_dependent_pbe0": 6.842, "dielectric_dependent_pbe0_with_vibrations": 6.461}, "cations": {"Al": {"anions_around": 4.6, "median_bond_angstrom": 1.819}, "Hf": {"anions_around": 6.3, "median_bond_angstrom": 2.101}}, "largest_force_left_ev_angstrom": 0.022, "structure_from_learned_potential": {"lattice_angstrom": [[11.009, 0.0, 0.0], [0.0, 11.009, 0.0], [0.0, 0.0, 11.009]], "sites_fractional": [["Hf", 0.6261, 0.7214, 0.8617], ["O", 0.4359, 0.7488, 0.5163], ["O", 0.5634, 0.614, 0.722], ["Hf", 0.0367, 0.3309, 0.1599], ["Al", 0.4971, 0.4981, 0.6372], ["Hf", 0.9036, 0.743, 0.6022], ["O", 0.0018, 0.2458, 0.309], ["Al", 0.3671, 0.474, 0.8909], ["Al", 0.324, 0.3226, 0.0655], ["O", 0.5106, 0.3482, 0.5668], ["Al", 0.9129, 0.77, 0.9393], ["O", 0.3918, 0.6267, 0.9227], ["O", 0.9814, 0.8026, 0.4378], ["Al", 0.5022, 0.1413, 0.1474], ["Al", 0.3965, 0.2806, 0.6633], ["Al", 0.4752, 0.314, 0.3992], ["O", 0.8811, 0.2659, 0.5972], ["O", 0.7261, 0.8748, 0.2821], ["Al", 0.093, 0.8413, 0.7802], ["O", 0.0664, 0.507, 0.1743], ["O", 0.1843, 0.7573, 0.6018], ["O", 0.8484, 0.3463, 0.1333], ["O", 0.5321, 0.7597, 0.0359], ["Hf", 0.8742, 0.2917, 0.7985], ["O", 0.24, 0.0603, 0.2755], ["O", 0.9019, 0.6073, 0.9609], ["Al", 0.136, 0.7646, 0.4211], ["O", 0.0422, 0.2113, 0.7562], ["O", 0.7561, 0.7299, 0.7087], ["O", 0.5977, 0.2342, 0.0631], ["O", 0.5367, 0.8468, 0.7538], ["O", 0.6586, 0.5733, 0.9743], ["O", 0.2514, 0.884, 0.413], ["O", 0.4504, 0.4029, 0.775], ["Hf", 0.7995, 0.517, 0.0882], ["Hf", 0.3653, 0.0591, 0.4077], ["O", 0.7649, 0.8438, 0.9104], ["O", 0.8705, 0.0552, 0.4675], ["O", 0.3844, 0.9863, 0.5871], ["O", 0.9875, 0.9817, 0.2593], ["Al", 0.9946, 0.1021, 0.3689], ["O", 0.1425, 0.504, 0.7689], ["O", 0.8993, 0.4623, 0.7257], ["O", 0.0976, 0.1249, 0.5038], ["Hf", 0.6148, 0.7361, 0.5805], ["Hf", 0.7021, 0.3005, 0.5437], ["O", 0.9961, 0.7071, 0.7865], ["O", 0.3357, 0.2263, 0.4939], ["Hf", 0.5407, 0.8565, 0.2021], ["O", 0.5417, 0.671, 0.2778], ["Al", 0.9399, 0.4336, 0.5672], ["O", 0.2412, 0.2894, 0.6908], ["O", 0.5676, 0.5658, 0.4947], ["Al", 0.1794, 0.2582, 0.5437], ["O", 0.1691, 0.695, 0.0239], ["O", 0.6569, 0.9159, 0.5556], ["Hf", 0.1764, 0.5595, 0.5947], ["O", 0.6873, 0.3139, 0.7288], ["O", 0.1824, 0.962, 0.083], ["O", 0.7646, 0.6998, 0.4704], ["O", 0.5114, 0.9631, 0.3563], ["O", 0.3497, 0.5251, 0.5804], ["O", 0.3312, 0.6028, 0.1891], ["Al", 0.9927, 0.5409, 0.8379], ["O", 0.8283, 0.0705, 0.0327], ["O", 0.9924, 0.5935, 0.5611], ["O", 0.4432, 0.4205, 0.0291], ["O", 0.2097, 0.6214, 0.4137], ["O", 0.2193, 0.2935, 0.1765], ["Al", 0.7704, 0.0073, 0.895], ["Hf", 0.697, 0.0289, 0.3898], ["Hf", 0.9594, 0.0853, 0.6346], ["Hf", 0.3931, 0.6029, 0.3847], ["O", 0.0047, 0.9051, 0.9053], ["O", 0.0048, 0.3836, 0.9114], ["Al", 0.2182, 0.1255, 0.1276], ["Hf", 0.9947, 0.9916, 0.07], ["O", 0.8423, 0.0872, 0.7723], ["Al", 0.7558, 0.2075, 0.1049], ["O", 0.8284, 0.621, 0.2392], ["Al", 0.219, 0.8995, 0.233], ["O", 0.9199, 0.8158, 0.099], ["O", 0.5558, 0.0007, 0.1088], ["O", 0.8105, 0.4479, 0.4757], ["Al", 0.3184, 0.8413, 0.5624], ["Hf", 0.3097, 0.785, 0.9819], ["O", 0.1221, 0.7658, 0.2538], ["Al", 0.139, 0.337, 0.8145], ["O", 0.2439, 0.8497, 0.829], ["O", 0.7285, 0.1399, 0.2552], ["O", 0.3573, 0.8454, 0.1724], ["O", 0.6222, 0.1367, 0.5277], ["O", 0.0967, 0.3948, 0.5311], ["O", 0.2521, 0.3646, 0.9277], ["O", 0.4671, 0.167, 0.7442], ["Hf", 0.551, 0.0111, 0.6779], ["O", 0.3642, 0.1654, 0.0608], ["O", 0.7629, 0.2756, 0.9373], ["O", 0.6277, 0.0662, 0.8493], ["Hf", 0.5893, 0.2469, 0.8722], ["Hf", 0.8882, 0.7959, 0.2762], ["Al", 0.1694, 0.6272, 0.1699], ["O", 0.6447, 0.4887, 0.1865], ["O", 0.4603, 0.1848, 0.2992], ["O", 0.6326, 0.3556, 0.3811], ["Hf", 0.6954, 0.538, 0.3629], ["O", 0.9992, 0.9076, 0.6607], ["O", 0.0685, 0.1627, 0.0674], ["O", 0.4015, 0.4362, 0.341], ["Hf", 0.5051, 0.5809, 0.1055]]}, "structure_after_r2scan": {"lattice_angstrom": [[11.229, -0.155, 0.367], [-0.155, 10.964, -0.33], [0.367, -0.33, 10.623]], "sites_fractional": [["Hf", 0.6299, 0.7179, 0.8519], ["O", 0.4237, 0.7369, 0.5284], ["O", 0.5509, 0.6187, 0.6991], ["Hf", 0.0372, 0.3412, 0.1832], ["Al", 0.4773, 0.4972, 0.6184], ["Hf", 0.9048, 0.7203, 0.5828], ["O", 0.9819, 0.2579, 0.3349], ["Al", 0.3789, 0.4855, 0.904], ["Al", 0.338, 0.3804, 0.1347], ["O", 0.4986, 0.3388, 0.555], ["Al", 0.9074, 0.7786, 0.9283], ["O", 0.4321, 0.6391, 0.9237], ["O", 0.9882, 0.7799, 0.4139], ["Al", 0.4982, 0.1513, 0.1577], ["Al", 0.3792, 0.275, 0.6781], ["Al", 0.4933, 0.3217, 0.3834], ["O", 0.8656, 0.2512, 0.5892], ["O", 0.7167, 0.8649, 0.2808], ["Al", 0.0921, 0.8236, 0.7499], ["O", 0.0775, 0.5168, 0.1721], ["O", 0.1603, 0.7392, 0.5984], ["O", 0.849, 0.3511, 0.1619], ["O", 0.5956, 0.7551, 0.0469], ["Hf", 0.8725, 0.287, 0.7931], ["O", 0.2602, 0.0494, 0.2678], ["O", 0.9013, 0.6151, 0.9587], ["Al", 0.1472, 0.7675, 0.4093], ["O", 0.0294, 0.1916, 0.7281], ["O", 0.7466, 0.7232, 0.689], ["O", 0.6169, 0.2421, 0.0967], ["O", 0.5063, 0.8553, 0.8156], ["O", 0.6648, 0.5619, 0.9425], ["O", 0.2512, 0.8885, 0.4506], ["O", 0.4202, 0.4245, 0.757], ["Hf", 0.7958, 0.4925, 0.0512], ["Hf", 0.354, 0.0482, 0.4302], ["O", 0.7687, 0.8549, 0.8996], ["O", 0.8596, 0.0232, 0.4639], ["O", 0.3915, 0.981, 0.6133], ["O", 0.9956, 0.9919, 0.2485], ["Al", 0.9807, 0.1054, 0.3723], ["O", 0.1416, 0.5238, 0.7714], ["O", 0.9024, 0.4525, 0.7188], ["O", 0.0769, 0.1093, 0.5021], ["Hf", 0.6083, 0.727, 0.5585], ["Hf", 0.6944, 0.2946, 0.5499], ["O", 0.9788, 0.7003, 0.7689], ["O", 0.3041, 0.1963, 0.5432], ["Hf", 0.547, 0.8652, 0.1968], ["O", 0.5037, 0.6908, 0.266], ["Al", 0.9408, 0.4071, 0.5523], ["O", 0.228, 0.2892, 0.7415], ["O", 0.5631, 0.5563, 0.4603], ["Al", 0.1476, 0.2287, 0.6043], ["O", 0.2043, 0.6986, 0.9933], ["O", 0.6399, 0.9072, 0.5802], ["Hf", 0.1676, 0.5439, 0.578], ["O", 0.677, 0.3184, 0.7384], ["O", 0.1921, 0.9855, 0.0548], ["O", 0.7665, 0.6926, 0.4473], ["O", 0.5063, 0.9559, 0.37], ["O", 0.3404, 0.5066, 0.5462], ["O", 0.3323, 0.5602, 0.162], ["Al", 0.9861, 0.5451, 0.8265], ["O", 0.8338, 0.0894, 0.0426], ["O", 0.9935, 0.5678, 0.5333], ["O", 0.4711, 0.4141, 0.0093], ["O", 0.2137, 0.6186, 0.3984], ["O", 0.2125, 0.3056, 0.2106], ["Al", 0.7545, 0.0185, 0.9147], ["Hf", 0.6846, 0.0133, 0.411], ["Hf", 0.9381, 0.0568, 0.6302], ["Hf", 0.3889, 0.591, 0.3727], ["O", 0.0202, 0.8993, 0.8918], ["O", 0.9994, 0.3899, 0.9109], ["Al", 0.2281, 0.1489, 0.1358], ["Hf", 0.0046, 0.0051, 0.0601], ["O", 0.8282, 0.091, 0.7837], ["Al", 0.7599, 0.2093, 0.1515], ["O", 0.8389, 0.6116, 0.2196], ["Al", 0.2373, 0.9065, 0.1829], ["O", 0.9202, 0.8279, 0.0917], ["O", 0.5613, 0.0139, 0.1133], ["O", 0.807, 0.441, 0.4849], ["Al", 0.3101, 0.8356, 0.5983], ["Hf", 0.3369, 0.7989, 0.93], ["O", 0.1658, 0.7728, 0.2368], ["Al", 0.1527, 0.383, 0.856], ["O", 0.2518, 0.8454, 0.7728], ["O", 0.738, 0.1344, 0.2933], ["O", 0.3746, 0.8513, 0.1128], ["O", 0.6193, 0.1277, 0.5577], ["O", 0.0973, 0.3698, 0.5489], ["O", 0.2509, 0.4163, 0.9749], ["O", 0.4625, 0.1856, 0.7717], ["Hf", 0.5367, 0.0167, 0.7103], ["O", 0.3757, 0.2043, 0.0814], ["O", 0.7607, 0.3319, 0.9438], ["O", 0.6199, 0.086, 0.8768], ["Hf", 0.5843, 0.2697, 0.903], ["Hf", 0.8772, 0.7864, 0.268], ["Al", 0.1874, 0.6278, 0.14], ["O", 0.6491, 0.5006, 0.1761], ["O", 0.4595, 0.1758, 0.3229], ["O", 0.6468, 0.3455, 0.3688], ["Hf", 0.7234, 0.518, 0.351], ["O", 0.9861, 0.8875, 0.6477], ["O", 0.0782, 0.1803, 0.0746], ["O", 0.4196, 0.4171, 0.2907], ["Hf", 0.5259, 0.5894, 0.0946]]}, "run_times": ["r²SCAN and HSE06 on the channel's crystal in our DFT code (8 atoms): 40 s on 16 vCPUs (AMD EPYC).", "melt, quench and vibrations of the glass with PET-MAD, 6 runs (110 atoms): 1,183 to 3,055 s each on 4 vCPUs (AMD EPYC, Intel Xeon).", "r²SCAN relaxation of the glass in our DFT code, 6 runs (110 atoms): 103 to 421 s each on 16 vCPUs (AMD EPYC, Intel Xeon).", "levels of the glass in our DFT code, once with HSE06 and twice with dielectric-dependent PBE0, 6 runs (110 atoms): 289 to 497 s each on 16 vCPUs (AMD EPYC).", "melt and quench of the insulator on the channel with PET-MAD, 10 runs (236 atoms): 584 to 1,478 s each on 16 vCPUs (AMD EPYC, Intel Xeon).", "r²SCAN relaxation of the stack in our DFT code, 10 runs (236 atoms): 184 to 511 s each on 16 vCPUs (AMD EPYC, Intel Xeon)."]}